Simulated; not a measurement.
{"property": "core-level binding energies and their shifts (XPS)", "surface": "bare anatase TiO₂(101)", "species": "N2H4 (hydrazine), adsorbed whole. 1 of its N is bonded to 1 Ti of the surface. It donates 2 hydrogen bonds.", "structure_from": "r²SCAN+rVV10 in our DFT code relaxed it, after a search with a learned potential. It's the lowest structure found in which the adsorbate stays whole, and its reactions, which may lead lower, weren't searched for. In that functional it lies at -1.46 eV from the clean slab and the free adsorbate.", "series": ["Core levels after adsorption of N2H4 on bare oxides, changing the oxide"], "slab": "The slab was cut from the bulk crystal, with 4 corrugated layers, of which the lowest is held. Its back is bare and relaxed. Here its cell has 96 O, 48 Ti, 2 N and 4 H in all, on 1.16 nm², which makes 0.86 of the added species per nm².", "definition": "A binding energy is the energy that takes one electron out of that atom's core shell, with the other electrons relaxed and the nuclei held, as in the main line of an X-ray photoelectron spectrum (XPS). It counts from the clean face's vacuum level, with the substrate's own lines held where they are on the clean face, as spectra are aligned in practice. A measured spectrum counts from the sample's Fermi level, and so lies several eV lower, so it's the distances between the lines here, the substrate's included, that compare with one. A shift is this line less the other, so that a positive one is a higher binding energy. Its initial-state part is the change in the depth of the shell's Kohn–Sham level without a hole, and its final-state part is the rest, which is negative where the hole is better screened. Satellites, multiplets and vibrations are left out.", "method": "Plane-wave PAW DFT in VASP 6.6.1, in r²SCAN, HSE06 and PBEsol, all on that one structure, with a cutoff of 450 eV, real-space projectors, Gaussian smearing of 0.05 eV, the Γ point, and the Coulomb kernel cut off across the vacuum. The PAW files are O, Ti_sv, N_GW and H. Each energy is the difference of two self-consistent total energies, with and without the hole (ΔSCF). The hole is spherical and has no spin, and the rest of the core is frozen. The runs have no spin. The electron leaves the slab. Our own classical correction turns the thin slab, with a hole in every cell, into a thick solid with one hole. It treats the hole as a charge in a layered dielectric (after Komsa and Pasquarello, Phys. Rev. Lett. 110, 095505, 2013), whose permittivity is the slab's own answer to a field in r²SCAN. With a hole the bands' fillings are held, with few or no empty bands, so VASP's warnings of too few bands and of their order are expected. The energy is minimised until a step gains under 3 meV, or for at most 16 steps (twice, if those still gain over 30), in PBEsol from the ground state's orbitals, and then in each other functional from the last one's. That aims at the state which grows out of the ground state, though where the hole pulls an empty level down, electrons can drift into it. Charges are Bader's, from critic2, and count the hole's own. They're only a rough guide to a shift, since a hole makes its atom's basin swell, and the border between two atoms of one element moves easily. So a species' gain of Bader electrons overstates what the hole draws from the slab, most of all where its atom is bonded to the surface. A bond here is a distance within about 0.4 Å of the sum of two covalent radii.", "scale": "The calculation gives only differences, so each functional is made to match one measured line of each element, which no shift depends on: N 1s at 405.52 eV in NH3 gas (as given by Jana and Herbert, 2023); Ti 2p3/2 at 453.8 eV from the Fermi level in titanium (as given by the X-Ray Data Booklet), with HSE06 made to match r²SCAN on TiCl4 gas instead; O 1s at 539.9 eV in H2O gas (as given by Ozaki et al., 2016). ", "known_errors": "Our lab check was on OH, water and small molecules on oxides, half of them on TiO₂. r²SCAN missed 14 measured shifts between two lines of one element in one sample by 0.30 eV on average, or 11% of their mean size (HSE06 by 0.31 eV and PBEsol by 0.29 eV), and by 1.1 at most, and had the right sign in 14 of the 14 of 0.2 eV or more. It missed 4 distances between lines of unlike elements by 0.34 eV on average, or 0.16% (HSE06 by 0.26 eV and PBEsol by 0.53 eV), and by 0.5 at most. That met our own marks. A transition metal's own line in a compound is less sure: r²SCAN missed 6 measured shifts of Ti, Cr, Fe and Co between gases by 0.45 eV on average, or 18% (HSE06 by 0.30 eV). The scale of Ti is set in a metallic crystal, and carries over to other materials less well. On such scales r²SCAN's binding energies of gases were off from measurements by -0.1 to +0.1 eV for Sn, -1.2 to -0.3 eV for Ti, -1.1 to -0.3 eV for Cr, +0.3 to +0.4 eV for Fe and +0.2 to +0.9 eV for Co (at most 0.3%), and no other element was tested. A distance between such a line and another element's has that error too, and shifts between like compounds should be surer. On the molecules by which we chose the PAW files, r²SCAN's shifts differed on average from those of all-electron PySCF, whose whole core relaxes, by 0.04 eV for N (1%; 8 molecules; 0.02 eV in the final-state part alone), 0.09 eV for Ti (3%; 3 molecules; 0.10 eV in the final-state part alone) and 0.03 eV for O (2%; 8 molecules; 0.05 eV in the final-state part alone). In tests on a few insulators and semiconductors, a line moved by 0.03 eV on average and 0.16 at most with the holes twice as far apart, at the same coverage (21 holes, in PBEsol); by 0.03 eV on average and 0.10 at most with a thicker slab (9 holes, in PBEsol); by 0.01 eV on average and 0.08 at most with a finer k-mesh (15 holes, in PBEsol); by 0.03 eV on average and 0.13 at most with a cutoff of 600 eV and exact projectors (9 holes, in r²SCAN). Between our thin slabs of one compound, the distance of the substrate's own lines from each other varies by up to about 0.4 eV (0.7 in SrTiO₃). No shift of a surface species from a free molecule was checked against measurements, and such a one also has the error of the face's vacuum level. The lines are for this coverage, and include the field of the species in the other cells. In three PBEsol tests outside metals, a quarter of the coverage moved a line by 0.14 to 0.37 eV, or 14 to 27% of the species' change to the vacuum level. A line also depends on its structure: bonds 0.02 Å shorter moved one molecule's Hf 4f by 0.22 eV.", "substrate": {"about": "Its own lines are of a hole on one atom near the clean slab's middle, which is only 6 Å under its outermost atoms, moved by their initial-state shifts to the mean of that element's atoms there.", "binding_energy_eV": {"Ti 2p3/2": {"r²SCAN": 463.4, "HSE06": 463.7, "PBEsol": 462.98}, "O 1s": {"r²SCAN": 535.58, "HSE06": 535.64, "PBEsol": 535.67}}, "electronic_permittivity_in_the_slab's_middle_in_r²SCAN": 5.3, "change_of_the_vacuum_level_from_the_clean_face's_in_r²SCAN_eV": -0.4}, "lines": [{"line": "N 1s", "atom": "N1", "which_is": "N in N2H4, bonded to 2 H and N, and to Ti of the surface", "atoms_like_it_with_itself": 1, "bond_lengths_ang": {"H": [1.02, 1.02], "N": [1.46], "surface Ti": [2.22]}, "height_over_the_clean_face's_outermost_heavy_atom_ang": 1.4, "binding_energy_eV": {"r²SCAN": 406.18, "HSE06": 406.29, "PBEsol": 406.16}, "shifts": [{"from": "free N2H4's N bonded to 2 H and N", "eV": {"r²SCAN": 0.22, "HSE06": 0.29, "PBEsol": 0.16}, "initial-state_part_in_r²SCAN_eV": 2.3, "final-state_part_in_r²SCAN_eV": -2.08}], "in_r²SCAN": {"bader_charge_without_and_with_the_hole_e": [-0.84, -0.99], "species'_gain_of_bader_electrons_with_the_hole": 0.2, "correction_for_the_hole's_images_already_included_eV": 3.44}}, {"line": "N 1s", "atom": "N2", "which_is": "N in N2H4, bonded to 2 H and N", "atoms_like_it_with_itself": 1, "bond_lengths_ang": {"H": [1.02, 1.02], "N": [1.46]}, "hydrogen_bonds": ["donated to O, 2.12 Å from the H", "donated to O, 2.12 Å from the H"], "height_over_the_clean_face's_outermost_heavy_atom_ang": 1.9, "binding_energy_eV": {"r²SCAN": 405.08, "HSE06": 405.19, "PBEsol": 405.04}, "shifts": [{"from": "free N2H4's N bonded to 2 H and N", "eV": {"r²SCAN": -0.88, "HSE06": -0.81, "PBEsol": -0.97}, "initial-state_part_in_r²SCAN_eV": 1.0, "final-state_part_in_r²SCAN_eV": -1.88}], "in_r²SCAN": {"bader_charge_without_and_with_the_hole_e": [-0.79, -0.85], "species'_gain_of_bader_electrons_with_the_hole": 0.2, "correction_for_the_hole's_images_already_included_eV": 3.46}}, {"line": "Ti 2p3/2", "atom": "Ti3", "which_is": "surface Ti bonded to 5 O, and to N of the species", "atoms_like_it_with_itself": 1, "bond_lengths_ang": {"O": [1.86, 1.88, 1.97, 1.97, 2.02], "species N": [2.22]}, "height_over_the_clean_face's_outermost_heavy_atom_ang": -0.7, "doubt": "Its energy was slow to settle, probably as electrons drifted into a level that the hole pulls down. So every functional's value may include some or all of that transfer, and a measured line may be split, or lie higher. ", "binding_energy_eV": {"r²SCAN": 463.24, "HSE06": 463.53, "PBEsol": 462.83}, "shifts": [{"from": "the substrate's own line", "eV": {"r²SCAN": -0.16, "HSE06": -0.17, "PBEsol": -0.15}, "initial-state_part_in_r²SCAN_eV": -0.22, "final-state_part_in_r²SCAN_eV": 0.06}], "in_r²SCAN": {"bader_charge_without_and_with_the_hole_e": [2.29, 2.06], "correction_for_the_hole's_images_already_included_eV": 3.12}}], "agreement_of_the_functionals": {"shifts_whose_sign_they_agree_on": 3, "shifts_whose_sign_they_disagree_on": 0, "their_mean_span": "0.11 eV, or 25% of the shifts' mean size"}, "clean_face's_top_atoms'_binding_energies_in_r²SCAN_eV": ["Ti bonded to 5 O, 0.9 Å deep: 463.26", "Ti bonded to 6 O, 1.4 Å deep: 463.46"], "structure": {"about": "In Å, with z along the outward normal. The atoms with lines are numbered, and the rest of the species and the slab's nearest atoms follow.", "cell_ang": [[11.325, 0.0, 0.0], [0.0, 10.247, 0.0], [0.0, 0.0, 25.0]], "atoms": ["N1 0.00 0.00 0.00", "N2 0.01 -1.38 0.48", "Ti3 0.00 0.57 -2.15", "H -0.79 -1.83 0.03", "H 0.81 -1.82 0.03", "H 0.80 0.46 0.43", "H -0.81 0.45 0.42", "O 0.00 2.26 -1.37", "O 0.00 1.58 -3.73", "O -1.91 0.09 -2.08", "O 1.92 0.09 -2.07", "O 0.00 -1.33 -2.84", "O 1.89 -2.90 -1.44", "O -1.89 -2.90 -1.44", "Ti 0.00 3.36 -2.81", "Ti 1.90 -1.73 -2.88", "Ti -1.89 -1.73 -2.88"]}, "run_times": ["the ground state of a slab in VASP, in PBEsol and then r²SCAN and then HSE06, with its answer to a field (150 atoms): 4,407 s on 16 vCPUs (Intel Xeon).", "a core hole of a slab in VASP, in PBEsol and then r²SCAN and then HSE06, 3 runs (150 atoms): 2,031 to 2,459 s each on 16 vCPUs (AMD EPYC, Intel Xeon)."]}